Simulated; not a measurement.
{"formula": "CaIn2I4", "space_group": "C2/m", "property": "band gap", "method": {"name": "HSE06, without phonons or spin–orbit coupling, but for the values that name the coupling", "program": "dft", "known_error": "In our tests on 31 oxides and halides of Zn, Cd, Ga, In, Ge, Sn or Sb, HSE06's gap was nearly always narrower than the measured one, by 0.55 eV on average."}, "notes": ["HSE06's band edges were sought on its k-mesh, at points where the ground state's bands lie at or near their edges, and where its own levels pointed to a narrower gap. So a place that symmetry doesn't fix is usually taken from those bands, and is only rough.", "The change that spin–orbit coupling makes to the gap is from HSE06 made self-consistent with it.", "Coordinates of k are in the reciprocal axes of the conventional cell."], "caution": "The crystal's structure or ground state is in some doubt; see the notes after the results.", "structure": {"cell": {"a": 14.932, "b": 4.579, "c": 10.129, "beta": 127.13}, "sites": [["Ca", "2a", 0, 0, 0], ["In", "4i", 0.4096, 0, 0.3022], ["I", "4i", 0.0872, 0, 0.3643], ["I", "4i", 0.3301, 0, 0.922]], "relaxed_in": "r²SCAN+rVV10", "starting_structure": "a calculated one from the Alexandria database"}, "values": {"band_gap_eV": 2.86, "gap_type": "indirect", "valence_top_at": "Γ", "conduction_bottom_at": "near k = (0.52, 0, −0.53)", "least_direct_gap_eV": 3.04, "least_direct_gap_at": "near k = (0.38, 0, −0.38)", "band_gap_with_spin_orbit_eV": 2.8, "least_direct_gap_with_spin_orbit_eV": 2.96}, "ground_state": {"method": "r²SCAN+rVV10", "program": "dft", "energy_above_hull_meV_per_atom": 33, "band_gap_eV": 2.54, "band_gap_with_spin_orbit_eV": 2.48, "magnetic_order": "none"}, "notes_on_the_results": {"notes": ["The remaining notes are on the crystal's structure and ground state.", "The crystal's strongest bonds, judged by their lengths, formed layers before its relaxation, and now form a three-dimensional network."]}, "run_times": {"this_property": ["HSE06 single point with band energies, 2 runs (7 atoms): 20 s (24 k-points, bands at 2 k-points) and 26 s (45 k-points, bands at 8 k-points) on 16 vCPUs (Intel Xeon).", "HSE06+SOC single point with band energies (7 atoms, 24 k-points, bands at 2 k-points): 2.8 min on 16 vCPUs (Intel Xeon).", "Together these used 57 vCPU-minutes."]}}